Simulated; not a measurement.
{"pair": "Sn–Bi", "atomic_numbers": [50, 83], "series": ["Short-range repulsion between Sn and another atom", "Short-range repulsion between Bi and another atom"], "about": "The energy of two neutral atoms as they're pushed together, over that of the separate atoms in the same method. It sets how an ion scatters and slows in plasma etching, sputtering and implantation. Each value is that of the lowest electronic state found with the nuclei at rest. A real collision can be too fast to stay in that state, and can eject electrons, and in a solid the neighbours change the last few eV.", "method": "All-electron calculations in PySCF, spin-unrestricted, with scalar relativity (spin-free X2C), Gaussian nuclei, density fitting and no spin–orbit coupling. The basis is Dyall's uncontracted all-electron triple-zeta one, to which we added even-tempered diffuse functions, and d and f functions in its gaps. It has no counterpoise correction. Of the functionals, r²SCAN is the main one, and only ωB97M-V has a term for dispersion.", "search": "At each distance r²SCAN searched the spins and the numbers of filled σ, π, δ and φ orbitals, in the like double-zeta basis, with real orbitals and the symmetry C2v. It moved one electron at a time, tried the neighbouring distances' configurations and orbitals, and tried opposite spins on the two atoms. The other methods ranked up to twelve of its configurations within 2 eV of its lowest, in that basis. Its own lowest few and each of theirs were then run in the triple-zeta basis, where each method gives its lowest. They all start from r²SCAN's orbitals, so they can miss a state that it puts higher or lacks, as where Hartree–Fock would part the two spins further, or slide into another of the same symmetry. No solution's stability was tested, so one may be a saddle point, and too high. For each free atom, up to eight within 2 eV were run in every method. A d-block atom was also run from every high-spin filling of its s and d orbitals, and of their hybrids. Under about 100 eV, Hartree–Fock then made a like search of its own for the pair, and gives the lower of its two results. MP2 and CCSD(T) weren't run on that search's states.", "correlated_methods": "CCSD(T) is unrestricted MP2 in the triple-zeta basis, plus the difference between CCSD(T) and MP2 in the double-zeta one, without its highest empty orbitals. For the pair it's the lowest over the configurations that are lowest in r²SCAN, ωB97M-V or MP2. A run with an amplitude over 0.6 has broken down, and isn't counted, for the pair or for an atom. CCSD(T) also needs the same Hartree–Fock determinant in both bases. So under 100 eV it isn't given where a jump in the difference between their MP2 correlation energies suggests otherwise, as at about 0.2% of points. MP2 and CCSD(T) correlate the outer 29 of the 133 electrons, and are given only at distances where a gap still lies between those and the rest. In MP2 tests of four heavy pairs that freeze shallow shells, that raised the repulsion by up to 4% at 20 to 110 eV, and by up to 16% at a few eV.", "formulas": "ZBL, Kr–C and Molière aren't calculations of this pair. They're the general screened Coulomb formulas that simulators of sputtering and implantation use, with the last two on Firsov's screening length, as in SDTrimSP's manual (Mutzke et al., report IPP 2019-02).", "numerical_checks": "A sample of 89 pairs was searched again, about twice as widely. Atoms with open d shells are the hardest to search, and there is one such atom in 39 of those pairs, and two in 14. Of the sample's 1845 distances, the second search was over 0.05 eV lower at 5 (at worst by 0.08 eV, for Mg–La at 2.2 Å, or 4% of its energy of 2.11 eV), and the first at 4 (at worst by 0.12 eV, for Br–Zr at 2 Å, or 7.1% of its energy of -1.67 eV). At 24 test geometries of 12 pairs, a much finer grid, exact integrals on the same density, and dropping fewer nearly dependent functions each moved r²SCAN's repulsion by at most 0.004 eV, and at most 0.7%.", "lab_check": "This sort of pair hasn't been checked against measurements, which we have only for pairs of noble gases. Pairs of noble gases missed our check against 26 curves of 14 pairs, which were fitted to the scattering of fast beams between 1954 and 1974, and mostly come from one review (Leonas, Sov. Phys. Usp. 15, 266 (1973)). At the middles of those curves, from 0.4 to 78 eV, r²SCAN's closest approach is off by a mean 5.4% (the mark was 5%, the signed mean is +3.7% and the worst 13%), CCSD(T)'s by 5.4% and the ZBL formula's by 9.7%. In its changes between pairs, of a mean 0.61 Å, r²SCAN is off by 21% (the mark was a third), with the right sign in 219 of the 222 over 0.1 Å.", "doubts": ["All the methods lack spin–orbit coupling, which is strong in Bi. In rough tests of six pairs with W, Pt, Pb or Bi (smeared r²SCAN without spin, in the double-zeta basis), it raised the repulsion by 8 to 48% at 2 to 5 eV, and moved it by up to 5% near 35 eV, and by at most 0.6% over 200 eV. So the last few eV are probably too low, and the free atom's spin needn't be the real one's."], "free_atoms_in_r²SCAN": {"Sn": {"spin": 2, "highest_filled_level_eV": -4.41}, "Bi": {"spin": 3, "highest_filled_level_eV": -5.56}}, "energies_eV": [{"distance_Å": 0.4, "r²SCAN": 8970.2, "LDA": 8946.0, "PBE0": 8964.2, "ωB97M-V": 8969.4, "Hartree–Fock": 8983.9, "ZBL": 9799.2, "Kr–C": 8434.8, "Molière": 10273.8}, {"distance_Å": 0.45, "r²SCAN": 6306.2, "LDA": 6285.4, "PBE0": 6301.6, "ωB97M-V": 6306.0, "Hartree–Fock": 6320.3, "ZBL": 6892.6, "Kr–C": 5851.8, "Molière": 7402.0}, {"distance_Å": 0.5, "r²SCAN": 4591.8, "LDA": 4573.5, "PBE0": 4588.3, "ωB97M-V": 4592.1, "Hartree–Fock": 4607.0, "ZBL": 4959.9, "Kr–C": 4152.7, "Molière": 5412.5}, {"distance_Å": 0.6, "r²SCAN": 2595.7, "LDA": 2580.4, "PBE0": 2593.5, "ωB97M-V": 2597.4, "Hartree–Fock": 2613.1, "ZBL": 2707.6, "Kr–C": 2205.8, "Molière": 2987.2}, {"distance_Å": 0.7, "r²SCAN": 1513.2, "LDA": 1501.4, "PBE0": 1512.0, "ωB97M-V": 1515.2, "Hartree–Fock": 1529.5, "ZBL": 1558.4, "Kr–C": 1235.4, "Molière": 1698.7}, {"distance_Å": 0.8, "r²SCAN": 917.2, "LDA": 908.0, "PBE0": 916.3, "ωB97M-V": 919.0, "Hartree–Fock": 929.2, "ZBL": 933.3, "Kr–C": 718.2, "Molière": 986.5}, {"distance_Å": 0.9, "r²SCAN": 577.7, "LDA": 569.7, "PBE0": 576.9, "ωB97M-V": 579.1, "Hartree–Fock": 587.5, "MP2": 580.3, "CCSD(T)": 581.8, "ZBL": 577.0, "Kr–C": 428.8, "Molière": 582.1}, {"distance_Å": 1.0, "r²SCAN": 366.9, "LDA": 360.5, "PBE0": 366.2, "ωB97M-V": 367.7, "Hartree–Fock": 375.4, "MP2": 367.7, "CCSD(T)": 369.5, "ZBL": 366.5, "Kr–C": 261.0, "Molière": 347.8}, {"distance_Å": 1.1, "r²SCAN": 234.3, "LDA": 229.2, "PBE0": 233.7, "ωB97M-V": 234.8, "Hartree–Fock": 240.6, "MP2": 234.3, "CCSD(T)": 235.7, "ZBL": 238.4, "Kr–C": 161.2, "Molière": 209.9}, {"distance_Å": 1.2, "r²SCAN": 150.8, "LDA": 146.7, "PBE0": 150.3, "ωB97M-V": 151.0, "Hartree–Fock": 155.6, "MP2": 150.3, "CCSD(T)": 151.4, "ZBL": 158.4, "Kr–C": 100.7, "Molière": 127.7}, {"distance_Å": 1.3, "r²SCAN": 97.87, "LDA": 94.48, "PBE0": 97.55, "ωB97M-V": 98.03, "Hartree–Fock": 101.9, "MP2": 97.15, "CCSD(T)": 98.13, "ZBL": 107.3, "Kr–C": 63.4, "Molière": 78.28}, {"distance_Å": 1.4, "r²SCAN": 63.94, "LDA": 61.06, "PBE0": 63.73, "ωB97M-V": 64.07, "Hartree–Fock": 67.45, "MP2": 63.17, "CCSD(T)": 64.04, "ZBL": 73.98, "Kr–C": 40.21, "Molière": 48.26}, {"distance_Å": 1.5, "r²SCAN": 41.83, "LDA": 39.32, "PBE0": 41.7, "ωB97M-V": 41.94, "Hartree–Fock": 45.06, "MP2": 41.11, "CCSD(T)": 41.88, "ZBL": 51.81, "Kr–C": 25.65, "Molière": 29.9}, {"distance_Å": 1.6, "r²SCAN": 27.19, "LDA": 24.95, "PBE0": 27.1, "ωB97M-V": 27.28, "Hartree–Fock": 30.23, "MP2": 26.54, "CCSD(T)": 27.23, "ZBL": 36.8, "Kr–C": 16.44, "Molière": 18.61}, {"distance_Å": 1.8, "r²SCAN": 10.68, "LDA": 8.838, "PBE0": 10.65, "ωB97M-V": 10.77, "Hartree–Fock": 13.48, "MP2": 10.22, "CCSD(T)": 10.75, "ZBL": 19.24, "Kr–C": 6.835, "Molière": 7.291}, {"distance_Å": 2.0, "r²SCAN": 3.068, "LDA": 1.494, "PBE0": 3.063, "ωB97M-V": 3.171, "Hartree–Fock": 5.701, "MP2": 2.757, "CCSD(T)": 3.156, "ZBL": 10.45, "Kr–C": 2.878, "Molière": 2.892}, {"distance_Å": 2.2, "r²SCAN": -0.324, "LDA": -1.714, "PBE0": -0.309, "ωB97M-V": -0.177, "Hartree–Fock": 2.211, "MP2": -0.524, "CCSD(T)": -0.242, "ZBL": 5.842, "Kr–C": 1.225, "Molière": 1.159}, {"distance_Å": 2.4, "r²SCAN": -1.623, "LDA": -2.896, "PBE0": -1.59, "ωB97M-V": -1.465, "Hartree–Fock": 0.617, "MP2": -1.749, "CCSD(T)": -1.564, "ZBL": 3.334, "Kr–C": 0.525, "Molière": 0.468}], "closest_approach": {"about": "The turning point of a head-on collision with that energy in the centre-of-mass frame, by interpolating each method's energies.", "values": [{"energy_eV": 1, "distance_Å": {"r²SCAN": 2.099, "LDA": 2.022, "PBE0": 2.099, "ωB97M-V": 2.107, "Hartree–Fock": 2.331, "MP2": 2.084, "CCSD(T)": 2.105, "ZBL": 2.847, "Kr–C": 2.248, "Molière": 2.232}, "formulas'_errors_in_%_of_r²SCAN's_distance": {"ZBL": 35.6, "Kr–C": 7.1, "Molière": 6.3}, "of_the_methods_but_Hartree–Fock": {"spread_in_%_of_r²SCAN's_distance": 4.1, "against_ZBL": "all stop the atoms closer together"}}, {"energy_eV": 3, "distance_Å": {"r²SCAN": 2.003, "LDA": 1.943, "PBE0": 2.003, "ωB97M-V": 2.007, "Hartree–Fock": 2.14, "MP2": 1.99, "CCSD(T)": 2.006, "ZBL": 2.438, "Kr–C": 1.99, "Molière": 1.992}, "formulas'_errors_in_%_of_r²SCAN's_distance": {"ZBL": 21.7, "Kr–C": -0.6, "Molière": -0.5}, "of_the_methods_but_Hartree–Fock": {"spread_in_%_of_r²SCAN's_distance": 3.2, "against_ZBL": "all stop the atoms closer together"}}, {"energy_eV": 10, "distance_Å": {"r²SCAN": 1.813, "LDA": 1.779, "PBE0": 1.812, "ωB97M-V": 1.814, "Hartree–Fock": 1.871, "MP2": 1.804, "CCSD(T)": 1.814, "ZBL": 2.015, "Kr–C": 1.713, "Molière": 1.732}, "formulas'_errors_in_%_of_r²SCAN's_distance": {"ZBL": 11.2, "Kr–C": -5.5, "Molière": -4.4}, "of_the_methods_but_Hartree–Fock": {"spread_in_%_of_r²SCAN's_distance": 2.0, "against_ZBL": "all stop the atoms closer together"}}, {"energy_eV": 30, "distance_Å": {"r²SCAN": 1.578, "LDA": 1.56, "PBE0": 1.577, "ωB97M-V": 1.578, "Hartree–Fock": 1.602, "MP2": 1.572, "CCSD(T)": 1.578, "ZBL": 1.662, "Kr–C": 1.465, "Molière": 1.499}, "formulas'_errors_in_%_of_r²SCAN's_distance": {"ZBL": 5.3, "Kr–C": -7.1, "Molière": -5.0}, "of_the_methods_but_Hartree–Fock": {"spread_in_%_of_r²SCAN's_distance": 1.2, "against_ZBL": "all stop the atoms closer together"}}, {"energy_eV": 100, "distance_Å": {"r²SCAN": 1.295, "LDA": 1.287, "PBE0": 1.294, "ωB97M-V": 1.295, "Hartree–Fock": 1.304, "MP2": 1.293, "CCSD(T)": 1.296, "ZBL": 1.319, "Kr–C": 1.201, "Molière": 1.25}, "formulas'_errors_in_%_of_r²SCAN's_distance": {"ZBL": 1.8, "Kr–C": -7.2, "Molière": -3.5}, "of_the_methods_but_Hartree–Fock": {"spread_in_%_of_r²SCAN's_distance": 0.7, "against_ZBL": "all stop the atoms closer together"}}, {"energy_eV": 300, "distance_Å": {"r²SCAN": 1.045, "LDA": 1.04, "PBE0": 1.044, "ωB97M-V": 1.045, "Hartree–Fock": 1.05, "MP2": 1.045, "CCSD(T)": 1.046, "ZBL": 1.046, "Kr–C": 0.972, "Molière": 1.029}, "formulas'_errors_in_%_of_r²SCAN's_distance": {"ZBL": 0.1, "Kr–C": -7.0, "Molière": -1.5}, "of_the_methods_but_Hartree–Fock": {"spread_in_%_of_r²SCAN's_distance": 0.5, "against_ZBL": "they disagree on the sign"}}, {"energy_eV": 1000, "distance_Å": {"r²SCAN": 0.782, "LDA": 0.78, "PBE0": 0.782, "ωB97M-V": 0.783, "Hartree–Fock": 0.785, "ZBL": 0.786, "Kr–C": 0.738, "Molière": 0.797}, "formulas'_errors_in_%_of_r²SCAN's_distance": {"ZBL": 0.5, "Kr–C": -5.6, "Molière": 2.0}, "of_the_methods_but_Hartree–Fock": {"spread_in_%_of_r²SCAN's_distance": 0.3, "against_ZBL": "all stop the atoms closer together"}}, {"energy_eV": 3000, "distance_Å": {"r²SCAN": 0.574, "LDA": 0.573, "PBE0": 0.574, "ωB97M-V": 0.574, "Hartree–Fock": 0.575, "ZBL": 0.582, "Kr–C": 0.55, "Molière": 0.599}, "formulas'_errors_in_%_of_r²SCAN's_distance": {"ZBL": 1.5, "Kr–C": -4.1, "Molière": 4.4}, "of_the_methods_but_Hartree–Fock": {"spread_in_%_of_r²SCAN's_distance": 0.2, "against_ZBL": "all stop the atoms closer together"}}]}, "momentum_transfer_cross_section": {"about": "The classical scattering integral of 1 − cos θ over the impact area, at that energy in the centre-of-mass frame, by our own quadrature. A calculated curve counts only where it's positive, so the pair's attraction is left out. The nuclear stopping is the energy that the moving atom loses to one at rest, integrated over the impact area, and so is that area times half its loss in a head-on collision. It's for the elements' mean masses, and leaves out electronic stopping.", "values": [{"energy_eV": 100, "area_Å²": {"r²SCAN": 5.99, "LDA": 5.91, "PBE0": 5.98, "ωB97M-V": 5.99, "MP2": 5.97, "CCSD(T)": 5.99, "ZBL": 6.26, "Kr–C": 5.1, "Molière": 5.45}, "formulas'_errors_in_%_of_r²SCAN's_area": {"ZBL": 4.5, "Kr–C": -14.8, "Molière": -8.9}, "nuclear_stopping": {"Sn on Bi": {"energy_in_the_laboratory_eV": 157, "eV_Å²": {"r²SCAN": 434.0, "ZBL": 453.0}}, "Bi on Sn": {"energy_in_the_laboratory_eV": 276, "eV_Å²": {"r²SCAN": 764.0, "ZBL": 798.0}}}}, {"energy_eV": 300, "area_Å²": {"r²SCAN": 3.98, "LDA": 3.94, "PBE0": 3.97, "ωB97M-V": 3.98, "MP2": 3.97, "CCSD(T)": 3.98, "ZBL": 4.0, "Kr–C": 3.42, "Molière": 3.78}, "formulas'_errors_in_%_of_r²SCAN's_area": {"ZBL": 0.6, "Kr–C": -14.1, "Molière": -4.9}, "nuclear_stopping": {"Sn on Bi": {"energy_in_the_laboratory_eV": 470, "eV_Å²": {"r²SCAN": 864.0, "ZBL": 869.0}}, "Bi on Sn": {"energy_in_the_laboratory_eV": 828, "eV_Å²": {"r²SCAN": 1520.0, "ZBL": 1530.0}}}}, {"energy_eV": 1000, "area_Å²": {"r²SCAN": 2.33, "LDA": 2.31, "PBE0": 2.32, "ωB97M-V": 2.33, "ZBL": 2.32, "Kr–C": 2.04, "Molière": 2.35}, "formulas'_errors_in_%_of_r²SCAN's_area": {"ZBL": -0.3, "Kr–C": -12.3, "Molière": 0.9}, "nuclear_stopping": {"Sn on Bi": {"energy_in_the_laboratory_eV": 1568, "eV_Å²": {"r²SCAN": 1690.0, "ZBL": 1680.0}}, "Bi on Sn": {"energy_in_the_laboratory_eV": 2760, "eV_Å²": {"r²SCAN": 2970.0, "ZBL": 2960.0}}}}, {"energy_eV": 3000, "area_Å²": {"r²SCAN": 1.3, "LDA": 1.29, "PBE0": 1.3, "ωB97M-V": 1.3, "ZBL": 1.32, "Kr–C": 1.17, "Molière": 1.39}, "formulas'_errors_in_%_of_r²SCAN's_area": {"ZBL": 1.6, "Kr–C": -9.6, "Molière": 7.0}, "nuclear_stopping": {"Sn on Bi": {"energy_in_the_laboratory_eV": 4704, "eV_Å²": {"r²SCAN": 2820.0, "ZBL": 2860.0}}, "Bi on Sn": {"energy_in_the_laboratory_eV": 8281, "eV_Å²": {"r²SCAN": 4960.0, "ZBL": 5040.0}}}}]}, "electronic_states": {"about": "In r²SCAN. The screening is the energy as a share of the bare nuclei's repulsion. The spin is the excess of electrons with one spin over those with the other, or 2S. Where S² is well over S(S + 1), the determinant mixes several spin states, and its spin needn't be the true ground state's. Other methods' spins are given where their lowest configuration's differs. A dipole is positive if the second atom's end is. The next configuration's energy is over the lowest's, and is given only where one that was run lies within 1 eV. It has to differ in its numbers of σ, π, δ or φ electrons, or of doubly filled orbitals.", "values": [{"distance_Å": 0.4, "screening": 0.06, "electrons": "46 σ, 54 π, 25 δ, 8 φ", "spin": 3, "S²": 3.76, "highest_filled_level_eV": -4.81, "dipole_D": -1.39, "next_configuration_eV": 0.69, "starts_tried": 16}, {"distance_Å": 0.45, "screening": 0.0475, "electrons": "46 σ, 53 π, 26 δ, 8 φ", "spin": 3, "S²": 3.76, "highest_filled_level_eV": -4.14, "dipole_D": 1.13, "next_configuration_eV": 0.73, "starts_tried": 19}, {"distance_Å": 0.5, "screening": 0.0384, "electrons": "46 σ, 52 π, 27 δ, 8 φ", "spin": 1, "S²": 0.75, "highest_filled_level_eV": -3.73, "dipole_D": 3.28, "next_configuration_eV": 0.24, "starts_tried": 22}, {"distance_Å": 0.6, "screening": 0.0261, "electrons": "46 σ, 54 π, 25 δ, 8 φ", "spin": 3, "S²": 3.76, "highest_filled_level_eV": -3.56, "dipole_D": 0.91, "spin_in_other_methods": {"Hartree–Fock": 5}, "next_configuration_eV": 0.02, "starts_tried": 35}, {"distance_Å": 0.7, "screening": 0.0177, "electrons": "46 σ, 56 π, 26 δ, 5 φ", "spin": 3, "S²": 3.76, "highest_filled_level_eV": -1.82, "dipole_D": 0.26, "next_configuration_eV": 0.44, "starts_tried": 23}, {"distance_Å": 0.8, "screening": 0.0123, "electrons": "47 σ, 56 π, 26 δ, 4 φ", "spin": 3, "S²": 3.76, "highest_filled_level_eV": -1.62, "dipole_D": 1.27, "next_configuration_eV": 0.17, "starts_tried": 29}, {"distance_Å": 0.9, "screening": 0.0087, "electrons": "49 σ, 56 π, 24 δ, 4 φ", "spin": 1, "S²": 1.25, "highest_filled_level_eV": -2.49, "dipole_D": -0.9, "spin_in_other_methods": {"Hartree–Fock": 3}, "next_configuration_eV": 0.29, "starts_tried": 17}, {"distance_Å": 1.0, "screening": 0.00614, "electrons": "49 σ, 56 π, 24 δ, 4 φ", "spin": 1, "S²": 0.76, "highest_filled_level_eV": -2.17, "dipole_D": -0.02, "starts_tried": 9}, {"distance_Å": 1.1, "screening": 0.00431, "electrons": "49 σ, 56 π, 24 δ, 4 φ", "spin": 1, "S²": 0.75, "highest_filled_level_eV": -2.5, "dipole_D": 0.14, "starts_tried": 9}, {"distance_Å": 1.2, "screening": 0.00303, "electrons": "49 σ, 56 π, 24 δ, 4 φ", "spin": 1, "S²": 0.75, "highest_filled_level_eV": -2.99, "dipole_D": 0.25, "starts_tried": 8}, {"distance_Å": 1.3, "screening": 0.00213, "electrons": "49 σ, 56 π, 24 δ, 4 φ", "spin": 1, "S²": 0.75, "highest_filled_level_eV": -3.48, "dipole_D": 0.26, "starts_tried": 8}, {"distance_Å": 1.4, "screening": 0.0015, "electrons": "49 σ, 56 π, 24 δ, 4 φ", "spin": 1, "S²": 0.75, "highest_filled_level_eV": -3.91, "dipole_D": 0.2, "starts_tried": 8}, {"distance_Å": 1.5, "screening": 0.00105, "electrons": "49 σ, 56 π, 24 δ, 4 φ", "spin": 1, "S²": 0.76, "highest_filled_level_eV": -4.28, "dipole_D": 0.12, "starts_tried": 8}, {"distance_Å": 1.6, "screening": 0.000728, "electrons": "49 σ, 56 π, 24 δ, 4 φ", "spin": 1, "S²": 0.76, "highest_filled_level_eV": -4.62, "dipole_D": 0.02, "starts_tried": 10}, {"distance_Å": 1.8, "screening": 0.000322, "electrons": "49 σ, 56 π, 24 δ, 4 φ", "spin": 1, "S²": 0.76, "highest_filled_level_eV": -5.19, "dipole_D": -0.16, "starts_tried": 10}, {"distance_Å": 2.0, "screening": 0.000103, "electrons": "49 σ, 56 π, 24 δ, 4 φ", "spin": 1, "S²": 0.76, "highest_filled_level_eV": -5.65, "dipole_D": -0.34, "starts_tried": 10}, {"distance_Å": 2.2, "screening": -1.19e-05, "electrons": "49 σ, 56 π, 24 δ, 4 φ", "spin": 1, "S²": 0.76, "highest_filled_level_eV": -5.65, "dipole_D": -0.52, "next_configuration_eV": 0.68, "starts_tried": 22}, {"distance_Å": 2.4, "screening": -6.52e-05, "electrons": "49 σ, 56 π, 24 δ, 4 φ", "spin": 1, "S²": 0.76, "highest_filled_level_eV": -5.36, "dipole_D": -0.71, "next_configuration_eV": 0.15, "starts_tried": 26}]}, "convergence_with_the_basis": [{"distance_Å": 0.6, "r²SCAN_eV": {"double_zeta": 2637.1, "triple_zeta": 2595.7, "quadruple_zeta": 2579.6}, "triple_over_quadruple_in_%": 0.6}, {"distance_Å": 1.0, "r²SCAN_eV": {"double_zeta": 374.1, "triple_zeta": 366.9, "quadruple_zeta": 365.3}, "triple_over_quadruple_in_%": 0.4}, {"distance_Å": 1.6, "r²SCAN_eV": {"double_zeta": 27.64, "triple_zeta": 27.19, "quadruple_zeta": 26.98}, "triple_over_quadruple_in_%": 0.8}, {"distance_Å": 2.0, "r²SCAN_eV": {"double_zeta": 3.161, "triple_zeta": 3.068, "quadruple_zeta": 3.003}, "triple_over_quadruple_in_%": 2.2}], "against_VASP": {"about": "How close VASP's PAW files can come. These are other runs than those above: r²SCAN without spin and with Fermi smearing of 0.3 eV, for the pair and its atoms, so that both codes treat spin and occupations alike. The values are free energies. VASP had its PBE-made files, a cubic box of 11 Å and the stated cutoff. Its error is against PySCF with all electrons, and includes those of its frozen cores, its overlapping spheres, its cutoff and its box, and that of PySCF's basis. The box's reached 3.5% in tests with Cs, at 3 eV. VASP's error is given as a percentage only where the all-electron repulsion is over 3 eV. A null is a run that didn't converge or finish, as VASP's may not where its spheres overlap far.", "values": [{"distance_Å": 1.1, "all_electrons_eV": 233.5, "VASP_eV": {"Sn and Bi at 400 eV": 98.74, "Sn_d and Bi_d at 400 eV": 116.3, "Sn_sv_GW and Bi_sv_GW at 900 eV": 226.1}, "error_in_%": {"Sn and Bi at 400 eV": -57.7, "Sn_d and Bi_d at 400 eV": -50.2, "Sn_sv_GW and Bi_sv_GW at 900 eV": -3.2}}, {"distance_Å": 1.2, "all_electrons_eV": 150.0, "VASP_eV": {"Sn and Bi at 400 eV": 79.45, "Sn_d and Bi_d at 400 eV": 85.38, "Sn_sv_GW and Bi_sv_GW at 900 eV": 146.4}, "error_in_%": {"Sn and Bi at 400 eV": -47.0, "Sn_d and Bi_d at 400 eV": -43.1, "Sn_sv_GW and Bi_sv_GW at 900 eV": -2.4}}, {"distance_Å": 1.3, "all_electrons_eV": 97.09, "VASP_eV": {"Sn and Bi at 400 eV": 62.58, "Sn_d and Bi_d at 400 eV": 64.43, "Sn_sv_GW and Bi_sv_GW at 900 eV": 96.72}, "error_in_%": {"Sn and Bi at 400 eV": -35.5, "Sn_d and Bi_d at 400 eV": -33.6, "Sn_sv_GW and Bi_sv_GW at 900 eV": -0.4}}, {"distance_Å": 1.4, "all_electrons_eV": 63.16, "VASP_eV": {"Sn and Bi at 400 eV": 47.98, "Sn_d and Bi_d at 400 eV": 48.47, "Sn_sv_GW and Bi_sv_GW at 900 eV": 64.02}, "error_in_%": {"Sn and Bi at 400 eV": -24.0, "Sn_d and Bi_d at 400 eV": -23.3, "Sn_sv_GW and Bi_sv_GW at 900 eV": 1.3}}, {"distance_Å": 1.5, "all_electrons_eV": 41.07, "VASP_eV": {"Sn and Bi at 400 eV": 35.54, "Sn_d and Bi_d at 400 eV": 35.28, "Sn_sv_GW and Bi_sv_GW at 900 eV": 41.81}, "error_in_%": {"Sn and Bi at 400 eV": -13.5, "Sn_d and Bi_d at 400 eV": -14.1, "Sn_sv_GW and Bi_sv_GW at 900 eV": 1.8}}, {"distance_Å": 1.6, "all_electrons_eV": 26.43, "VASP_eV": {"Sn and Bi at 400 eV": 25.13, "Sn_d and Bi_d at 400 eV": 24.45, "Sn_sv_GW and Bi_sv_GW at 900 eV": 26.76}, "error_in_%": {"Sn and Bi at 400 eV": -4.9, "Sn_d and Bi_d at 400 eV": -7.5, "Sn_sv_GW and Bi_sv_GW at 900 eV": 1.3}}, {"distance_Å": 1.8, "all_electrons_eV": 9.94, "VASP_eV": {"Sn and Bi at 400 eV": 10.31, "Sn_d and Bi_d at 400 eV": 9.902, "Sn_sv_GW and Bi_sv_GW at 900 eV": 9.979}, "error_in_%": {"Sn and Bi at 400 eV": 3.7, "Sn_d and Bi_d at 400 eV": -0.4, "Sn_sv_GW and Bi_sv_GW at 900 eV": 0.4}}, {"distance_Å": 2.0, "all_electrons_eV": 2.309, "VASP_eV": {"Sn and Bi at 400 eV": 2.38, "Sn_d and Bi_d at 400 eV": 2.363, "Sn_sv_GW and Bi_sv_GW at 900 eV": 2.305}}, {"distance_Å": 2.2, "all_electrons_eV": -1.202, "VASP_eV": {"Sn and Bi at 400 eV": -1.237, "Sn_d and Bi_d at 400 eV": -1.196, "Sn_sv_GW and Bi_sv_GW at 900 eV": -1.208}}, {"distance_Å": 2.4, "all_electrons_eV": -2.726, "VASP_eV": {"Sn and Bi at 400 eV": -2.744, "Sn_d and Bi_d at 400 eV": -2.725, "Sn_sv_GW and Bi_sv_GW at 900 eV": -2.728}}]}, "run_times": ["a free atom's levels in PySCF, in r²SCAN and then Hartree–Fock, to choose its frozen core, 2 runs (1 atoms): 9 to 11 s each on 16 vCPUs (AMD EPYC, Intel Xeon).", "all-electron runs of a free atom in PySCF: a search of its configurations in r²SCAN, and then LDA, PBE0, ωB97M-V, Hartree–Fock, MP2 and CCSD(T), 2 runs (1 atoms): 31 to 89 s each on 16 vCPUs (AMD EPYC).", "all-electron runs of the pair at each distance in PySCF: a search of its configurations in r²SCAN, and then LDA, PBE0, ωB97M-V, Hartree–Fock, MP2 and CCSD(T) (2 atoms): 11,078 s on 32 vCPUs (Intel Xeon).", "a search of the pair's configurations, in all-electron Hartree–Fock in PySCF (2 atoms): 1,655 s on 32 vCPUs (AMD EPYC).", "all-electron r²SCAN single points without spin in PySCF, of the pair and its atoms (2 atoms): 424 s on 16 vCPUs (Intel Xeon)."]}